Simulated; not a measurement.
{"formula": "LaAlO3", "space_group": "R-3c", "property": "a dopant's or impurity's charge states, levels and formation energy", "of": {"defect": "Na on Al's site"}, "series": ["Guests on Al's site in LaAlO3 (R-3c)", "Na on Al's site in different crystals"], "results": {"r²SCAN": {"method": {"name": "r²SCAN supercell at one k-point, searched from several starting structures in PBEsol, corrected for its size, and set against HSE06's band edges, with the energies of the states that are stable or nearly so from a larger supercell of 200 atoms", "program": "VASP 6.6.1 for the supercells and the alignment of the band edges, and our DFT code for the host's permittivities, gap in HSE06 and competing phases, with our own scripts for the search, the relaxations and the size correction", "known_error": "As it's run here, against 16 measured levels of s and p elements on a site (12 in Si or Ge), this method was 0.09 eV off on average, or 7% of the gap (34% at worst), where guessing mid-gap is 31% off. That passed our mark. It gave no value for 2 more. The tests of the method as it's run here weren't blind: the calculation, and our rules for which values count, were refined after results on those cases had been seen, though nothing was fitted to them. Localised holes have come out as much as 0.8 eV too deep, which for Zn in Ga₂O₃ was 108% of the measured depth. Formation energies were checked only for 8 interstitial 3d metals in Si, and were 0.43 eV (16%) from measured ones on average, and mostly too low.", "formation_energies": "They are VASP's, all lowered by 0.04 eV, which is our DFT code's difference from it on single points at a charge of −2, each with its own elements. That is because VASP's PAW files here are lighter."}, "values": {"host_band_gap_in_HSE06_eV": 5.32, "stable_charges": [0, -1, -2], "further_charges_may_be_stable": true, "transition_levels": [{"charges": "0/-1", "above_valence_band_eV": null, "below_conduction_band_eV": null}, {"charges": "-1/-2", "rests_on": "the carrier's orbital in the distorted cell without it, which avoids self-interaction", "above_valence_band_eV": 1.07, "below_conduction_band_eV": 4.25, "kind": "hole localised at the defect"}], "formation_energy_with_fermi_level_at_valence_band_top_eV": {"0": null, "-1": 4.73, "-2": 5.8}, "formation_energy_with_fermi_level_in_mid_gap_eV": 0.48, "growth_for_these_energies": {"favours_the_defect": "most", "chemical_potentials_from_elements_at_0_K_eV": {"Na": -1.84, "Al": -7.22}, "in_equilibrium_with": ["O₂ gas at 1000 K and 1 bar", "solid NaAlO₂ from the Materials Project", "solid La₂O₃ from the Materials Project"]}, "unpaired_electrons": {"-1": 1, "-2": 0}, "capture_of_a_carrier": {"charge_before": -1, "captures": "electron", "zero_phonon_line_eV": 4.25, "relaxation_energy_eV": 1.24, "mean_phonon_energy_meV": 59, "huang_rhys_factor": 21.2, "classical_barrier_to_nonradiative_capture_eV": 1.83, "emission_peak_if_radiative_eV": 3.01, "emission_width_at_300_K_eV": 0.7}}, "bader_charges": {"method": "Bader's partition of r²SCAN's density in our DFT code, on VASP's structures and spins, in units of e. They are usually much smaller than formal charges.", "by_the_cell's_charge": {"−2": {"guest": 0.84, "atom_that_it_replaces": 2.6, "nearest_neighbours": [{"element": "O", "count": 6, "mean_charge": -1.5, "in_the_perfect_crystal": -1.58}]}}}, "second_code": {"method": "Our DFT code repeated the stable states in r²SCAN as single points on VASP's structures and spins, with its own PAW files and its own energies of the elements. It then searched each for a lower electronic state, with the spin free and the atoms held. The structures, the band edges, any change in a larger supercell and any hydrogen-like estimate are taken from the first calculation, so those aren't checked. For a localised carrier only the closed shell at its structure was repeated, since its energy is taken from that.", "levels_above_valence_band": {"(−1/−2)": {"VASP_eV": 1.07, "dft_eV": 1.04, "difference_as_percent_of_the_gap": -0.5}}, "formation_energy_from_the_elements_in_mid_gap": {"VASP_eV": 5.91, "dft_eV": 5.87, "difference_as_percent": -0.6}, "search_by_charge": {"−2": "It found no state more than 0.05 eV lower."}}}, "HSE06": {"method": {"name": "HSE06 supercell at one k-point, with the atoms relaxed from where r²SCAN left them after a search in PBEsol, and corrected for its size, with r²SCAN's changes of energy in a larger supercell of 200 atoms", "program": "Our DFT code, after the semilocal runs in VASP 6.6.1, with our own scripts for the search, the relaxations and the size correction", "known_error": "As it's run here, against 18 measured levels of s and p elements on a site (13 in Si or Ge), this method was 0.08 eV off on average, or 9% of the gap (36% at worst), and mostly too high, where guessing mid-gap is 32% off. That passed our mark. The tests of the method as it's run here weren't blind: the calculation, and our rules for which values count, were refined after results on those cases had been seen, though nothing was fitted to them. It usually binds a localised hole less deeply than the study in r²SCAN does."}, "values": {"host_band_gap_eV": 5.48, "stable_charges": [0, -1, -2], "further_charges_may_be_stable": true, "transition_levels": [{"charges": "0/-1", "above_valence_band_eV": 0.65, "below_conduction_band_eV": 4.83}, {"charges": "-1/-2", "above_valence_band_eV": 0.75, "below_conduction_band_eV": 4.73}], "capture_of_a_carrier": {"charge_before": -1, "captures": "electron", "zero_phonon_line_eV": 4.73, "relaxation_energy_eV": 1.36, "mean_phonon_energy_meV": 61, "huang_rhys_factor": 22.2, "classical_barrier_to_nonradiative_capture_eV": 2.1, "emission_peak_if_radiative_eV": 3.38, "emission_width_at_300_K_eV": 0.74}}}, "DD-RSH-CAM": {"method": {"name": "DD-RSH-CAM supercell at one k-point, with the atoms relaxed from where r²SCAN left them after a search in PBEsol, and corrected for its size, with r²SCAN's changes of energy in a larger supercell of 200 atoms", "program": "Our DFT code, after the semilocal runs in VASP 6.6.1, with our own scripts for the search, the relaxations and the size correction", "known_error": "As it's run here, against 16 measured levels of s and p elements on a site (13 in Si or Ge), this method was 0.10 eV off on average, or 10% of the gap (42% at worst), and mostly too high, where guessing mid-gap is 31% off. That passed our mark. It gave no value for 2 more. The tests of the method as it's run here weren't blind: the calculation, and our rules for which values count, were refined after results on those cases had been seen, though nothing was fitted to them. Localised holes have come out over 1 eV too deep, which for Li in MgO is over 150% of the measured depth."}, "values": {"host_band_gap_eV": 6.42, "stable_charges": [0, -1, -2], "further_charges_may_be_stable": true, "transition_levels": [{"charges": "0/-1", "above_valence_band_eV": 1.42, "below_conduction_band_eV": 5.0}, {"charges": "-1/-2", "above_valence_band_eV": 1.52, "below_conduction_band_eV": 4.9}], "capture_of_a_carrier": {"charge_before": -1, "captures": "electron", "zero_phonon_line_eV": 4.9, "relaxation_energy_eV": 1.56, "mean_phonon_energy_meV": 63, "huang_rhys_factor": 24.8, "classical_barrier_to_nonradiative_capture_eV": 1.79, "emission_peak_if_radiative_eV": 3.34, "emission_width_at_300_K_eV": 0.81}}}}, "agreement": "The functionals r²SCAN, HSE06 and DD-RSH-CAM agree that this defect can turn negative (an acceptor level), and that it is stable at a charge of 0, −1 and −2. A level counts here however deep it is, and needn't dope the crystal. Further charges may be stable in each. Of the levels that can be compared, (−1/−2) differs most: r²SCAN, HSE06 and DD-RSH-CAM put it 20%, 14% and 24% of the way up their gaps, and differ by 10% of the gap. Levels that aren't settled in r²SCAN are left out of this comparison, and may differ more. These results aren't independent: the hybrids start from r²SCAN's structures and spins, or from each other's, and try no other charge, and r²SCAN takes HSE06's band edges.", "formation_energy_from_the_elements_in_mid_gap": {"about": "The guest comes from its element at 0 K, and any atom that it replaces returns to its own, so no compound limits their chemical potentials. The Fermi level is in the middle of HSE06's gap, and each method has its own lowest charge there. The elements have r²SCAN's structures and magnetic orders in each method, but for weak moments and moves worth under 0.05 eV, and any change that r²SCAN found in a larger supercell is added in each. Unless it's noted otherwise, the r²SCAN and rev-vdW-DF2 values are VASP's, shifted by our DFT code's difference from it on single points in r²SCAN. The HSE06 value comes from the same code and supercells as its levels, with no dispersion forces. The rev-vdW-DF2 value comes from single points in VASP on r²SCAN's structures and spins, at each charge within 0.5 eV of the lowest in r²SCAN. HSE06's and rev-vdW-DF2's formation energies haven't been checked against measurements.", "r²SCAN": {"program": "VASP, shifted towards our DFT code", "charge": -2, "energy_eV": 5.87}, "HSE06": {"program": "our DFT code", "charge": -2, "energy_eV": 5.78, "by_charge_with_fermi_level_at_valence_band_top_eV": {"0": 9.86, "−1": 10.51, "−2": 11.26}}, "rev-vdW-DF2": {"program": "VASP, shifted towards our DFT code", "charge": -2, "energy_eV": 5.71}, "agreement": {"on_the_sign": "they agree", "spread_eV": 0.16, "spread_as_percent_of_the_mean_size": 3}}, "explaining_quantities": {"about": "These are for the first supercell, and the charges that came out stable, except those whose energy is only an estimate. Each functional relaxes from the last one's structure, and stops once it's predicted to gain under 8 meV more (16 in r²SCAN, after its first step), so distances may be a few hundredths of an Å off its own minimum, or still the last one's. One k-point can split bonds that should be equal, by as much as 6% for a soft centre in a narrow gap, and so a splitting of that size doesn't show a real distortion. A guest's move off its site may be false too. Orbitals are Kohn–Sham ones at the supercell's one k-point, which misses the band edges, and count from that functional's own valence-band top with no correction for the cell's charge, so they aren't transition levels. The nearest atoms needn't all be bonded.", "host_band_edges_on_r²SCAN's_structure_with_the_mean_potentials_aligned": {"r²SCAN": {"valence_band_top_eV": 0.0, "conduction_band_bottom_eV": 4.39}, "HSE06": {"valence_band_top_eV": -0.78, "conduction_band_bottom_eV": 4.54}}, "host_static_permittivity_in_r²SCAN_principal_values": [26.1, 26.1, 29.2], "r²SCAN": {"moments_and_shares": "within VASP's atomic spheres", "nearest_atoms_of_the_replaced_atom_Å": {"O": [1.9, 1.9, 1.9, 1.9, 1.9, 1.9]}, "by_charge": {"-1": {"nearest_atoms_Å": {"O": [2.07, 2.08, 2.09, 2.09, 2.1, 2.12]}, "guest_off_its_site_Å": 0.05, "largest_move_of_a_host_atom_Å": 0.36, "percent_of_the_trapped_carrier_on_the_guest": 1}, "-2": {"nearest_atoms_Å": {"O": [2.08, 2.08, 2.09, 2.09, 2.09, 2.09]}, "guest_off_its_site_Å": 0.0, "largest_move_of_a_host_atom_Å": 0.21, "the_cell's_moment_μB": 0, "highest_filled_orbital": {"eV": 0.12, "percent_on_the_guest": 0}, "lowest_empty_orbital": {"eV": 4.84, "percent_on_the_guest": 0}}}}, "HSE06": {"moments_and_shares": "Hirshfeld's and Voronoi's, in our DFT code", "nearest_atoms_of_the_replaced_atom_Å": {"O": [1.9, 1.9, 1.91, 1.91, 1.91, 1.91]}, "by_charge": {"0": {"nearest_atoms_Å": {"O": [2.07, 2.07, 2.09, 2.09, 2.15, 2.15]}, "guest_off_its_site_Å": 0.0, "largest_move_of_a_host_atom_Å": 0.32, "the_cell's_moment_μB": 2, "moment_on_the_guest_μB": 0.01, "highest_filled_orbital": {"eV": -0.04, "percent_on_the_guest": 0}, "lowest_empty_orbital": {"eV": 1.56, "percent_on_the_guest": 1}}, "-1": {"nearest_atoms_Å": {"O": [2.08, 2.08, 2.09, 2.1, 2.1, 2.15]}, "guest_off_its_site_Å": 0.05, "largest_move_of_a_host_atom_Å": 0.38, "the_cell's_moment_μB": 1, "moment_on_the_guest_μB": 0.01, "highest_filled_orbital": {"eV": 0.04, "percent_on_the_guest": 0}, "lowest_empty_orbital": {"eV": 1.68, "percent_on_the_guest": 1}}, "-2": {"nearest_atoms_Å": {"O": [2.08, 2.08, 2.09, 2.09, 2.09, 2.09]}, "guest_off_its_site_Å": 0.0, "largest_move_of_a_host_atom_Å": 0.2, "the_cell's_moment_μB": 0, "highest_filled_orbital": {"eV": 0.09, "percent_on_the_guest": 0}, "lowest_empty_orbital": {"eV": 6.03, "percent_on_the_guest": 0}}}}, "DD-RSH-CAM": {"moments_and_shares": "Hirshfeld's and Voronoi's, in our DFT code", "nearest_atoms_of_the_replaced_atom_Å": {"O": [1.9, 1.9, 1.9, 1.9, 1.91, 1.91]}, "by_charge": {"0": {"nearest_atoms_Å": {"O": [2.07, 2.07, 2.1, 2.1, 2.16, 2.16]}, "guest_off_its_site_Å": 0.0, "largest_move_of_a_host_atom_Å": 0.35, "the_cell's_moment_μB": 2, "moment_on_the_guest_μB": 0.01, "highest_filled_orbital": {"eV": -0.01, "percent_on_the_guest": 0}, "lowest_empty_orbital": {"eV": 3.24, "percent_on_the_guest": 2}}, "-1": {"nearest_atoms_Å": {"O": [2.08, 2.08, 2.09, 2.1, 2.1, 2.16]}, "guest_off_its_site_Å": 0.04, "largest_move_of_a_host_atom_Å": 0.4, "the_cell's_moment_μB": 1, "moment_on_the_guest_μB": 0.01, "highest_filled_orbital": {"eV": 0.04, "percent_on_the_guest": 0}, "lowest_empty_orbital": {"eV": 3.33, "percent_on_the_guest": 2}}, "-2": {"nearest_atoms_Å": {"O": [2.09, 2.09, 2.09, 2.1, 2.09, 2.09]}, "guest_off_its_site_Å": 0.0, "largest_move_of_a_host_atom_Å": 0.21, "the_cell's_moment_μB": 0, "highest_filled_orbital": {"eV": 0.08, "percent_on_the_guest": 0}, "lowest_empty_orbital": {"eV": 7.06, "percent_on_the_guest": 0}}}}}, "structure": {"host": {"relaxed_in": "r²SCAN", "relaxed_by": "our DFT code", "cell": {"a": 5.369, "c": 13.111}, "sites": [["La", "6a", 0, 0, 0.25], ["Al", "6b", 0, 0, 0], ["O", "18e", 0.47, 0, 0.25]], "starting_structure": "a measured one from the Crystallography Open Database"}, "defect_in_r²SCAN": {"supercell_vectors_Å": [[-5.369, 3.1, 8.74], [-5.369, -3.1, -8.74], [0.0, -6.199, 8.74]], "the_16_nearest_atoms_from_the_guest_by_charge_Å": {"-1": [["O", 1.6, 0.59, -1.18], ["O", -1.59, -0.62, 1.18], ["O", -1.34, 1.12, -1.15], ["O", 1.31, -1.04, 1.26], ["O", 0.26, 1.71, 1.19], ["O", -0.37, -1.62, -1.32], ["La", 0.01, 0.06, -3.19], ["La", 0.01, 0.02, 3.2], ["La", -2.61, 1.52, 1.08], ["La", -0.02, 3.08, -1.02], ["La", 2.64, 1.55, 1.09], ["La", 2.71, -1.49, -1.05], ["La", -2.75, -1.5, -1.0], ["La", 0.0, -3.07, 1.16], ["Al", 2.72, 1.58, -2.18], ["Al", -2.72, 1.61, -2.18]], "-2": [["O", -1.33, 1.06, -1.21], ["O", 1.33, -1.06, 1.21], ["O", 0.26, 1.71, 1.16], ["O", 1.6, 0.6, -1.2], ["O", -1.6, -0.6, 1.2], ["O", -0.26, -1.72, -1.17], ["La", 0.0, 0.0, -3.18], ["La", 0.0, -0.01, 3.18], ["La", 2.63, 1.52, 1.06], ["La", -0.01, 3.05, -1.06], ["La", -2.64, -1.53, -1.06], ["La", 0.0, -3.05, 1.06], ["La", 2.65, -1.52, -1.06], ["La", -2.65, 1.52, 1.06], ["Al", 0.0, 3.14, 2.22], ["Al", 2.72, 1.57, -2.22]]}}}, "notes": {"on all the methods": ["Charges from 0 to −2 were calculated, in a supercell of 80 atoms whose images lie 10.7 Å apart. There, at one mean-value k-point, away from Γ, VASP relaxed 30 defect structures with PBEsol, and then, with r²SCAN, the best at each charge that the defect held. A relaxation stops, often at its first step in the second functional, once it is predicted to gain under 4 meV more in the first or 8 meV in the second (16 after its first step), and that gain is counted. One that runs out of steps may have up to 50 meV left. The size correction (after Kumagai and Oba) uses a static permittivity of 26 to 29 by axis. Of the structures in PBEsol, 16 began from random distortions, at charges of 0 and −2. Where PBEsol left other forms near the best there, the lowest few were relaxed in r²SCAN too. That stage found no clearly lower state that is counted. Since the first supercell's size can decide between close structures, one more of them, at a charge of −2, was relaxed in r²SCAN in a larger one too. No clearly lower state came of that.", "Only the nearest neighbours are listed, so longer bonds may be left out.", "Every value leaves out spin–orbit coupling, which in r²SCAN hardly changes the host's gap.", "The host was relaxed with its symmetry kept. On a coarser k-mesh that both codes took, VASP's gap with the supercell's PAW files differs from our DFT code's in HSE06 by +0.005 eV (+0.1%), and in DD-RSH-CAM by +0.012 eV (+0.2%).", "DD-RSH-CAM's share of exact exchange comes from the electronic permittivity in r²SCAN, and wasn't made self-consistent. Fitted to the screening in the random-phase approximation on r²SCAN's bands, its inverse range is 1.53 Å⁻¹.", "The search can still miss a lower structure. In 91 settled defects of a random sample, twelve further random starting structures at each charge that they held lowered the least energy at some Fermi level by over 0.1 eV in 11, in r²SCAN's first supercell. The median of those falls was 0.4 eV (17% of the gap), and the largest 1.9 eV. Counting unstable charges too, 27 of 424 states fell by over 0.1 eV. This record's values include no such further random structures.", "To scale any error here, 0.1 eV is 1.9% of this crystal's gap in HSE06. The tests and other runs of ours that the methods' notes cite mostly used earlier builds of the programs."], "on r²SCAN": ["Aligned by the mean electrostatic potential, HSE06's valence-band top lies 0.78 eV below r²SCAN's, and its conduction-band bottom 0.14 eV above r²SCAN's, whose gap is 4.39 eV with the supercell's settings. Unless it is said below, a deep level stays put while those edges move, so its depth changes by that edge's shift.", "With r²SCAN, VASP also relaxed the states that are stable or nearly so in a larger supercell, of 200 atoms whose images lie 14.2 Å apart, and corrected them likewise. That changed their energies by −0.14 eV at 0, +0.02 eV at −1 with the hole trapped, −0.07 eV at −1 with the hole trapped in another way and −0.06 eV at −2. The results include those changes, while the structures and the relaxation that follows a capture are the first cell's. Any other charge takes the change of the nearest one that was repeated without a trapped carrier. Counting from the valence-band top, the first cell alone gave (0/−1) not settled; (−1/−2) at 1.11 eV.", "The level (0/−1) isn't given: a further hole may well be held like the one before it, but this method can't show how deeply. At the level (−1/−2) the hole is localised on a pair of O that were 2.59 Å apart. Its energy is taken from the orbital that it empties, in the distorted cell with that orbital filled, since r²SCAN would spread it out, and moves with the valence-band top from r²SCAN to HSE06. It isn't known whether the defect can turn positive.", "At a charge of −2, it has 6 O at 2.09 Å, where Al had 6 O at 1.90 Å. At a charge of −1 the defect has the localised hole. It is shared by two O, which close from 2.59 to 2.30 Å and hold 44% and 36% of its orbital.", "At a charge of 0 it or the atoms near it can rearrange, but the best such structure that was found misses being stable by 0.18 eV where it comes nearest: it has 6 O at 1.99 to 2.11 Å, where Al had 6 O at 1.90 Å, and one O atom has moved 1.2 Å off its site, and two O have formed a bond of 1.51 Å.", "At a charge of −1 the defect can capture an electron from the conduction-band bottom, which frees 4.25 eV. The atoms then move, by 2.8 amu^½ Å in mass-weighted distance, and give 1.24 eV to phonons, so the emission peaks at 3.01 eV. Of that relaxation, 0.37 eV is the correction for the cell's size, mostly for the ions' polarisation beyond it. The motion and its forces are only those within the cell. By the forces that set off that motion, the phonons' mean energy is 59 meV, and so the Huang–Rhys factor is 21. That makes the band 0.63 eV wide at half its height in the cold, and 0.70 eV at 300 K. The two states' parabolas cross 1.8 eV up, which is the classical barrier to capture without light. Any error in HSE06's gap passes into these energies. Stiff modes rule the phonons' mean energy, so the Huang–Rhys factor is a lower bound. In our tests of an earlier version of this method in GaN, emission peaks were 0.15 to 0.9 eV too low, or 4 to 26% of its gap.", "Much of the conduction-band bottom lies on La, whose 4f levels r²SCAN misplaces, so the defect's levels are less sure than usual.", "These further numbers aren't settled. By r²SCAN's own states, at 0, −1 and −2, without the trapped one, (0/−2) lies 0.46 eV above the valence-band top, and the metastable (0/−1) lies 0.58 eV above the valence-band top. A carrier in a wide orbital is counted from its band edge there, and moves with it from r²SCAN to HSE06. The energy of so spread a hole depends on the cell. At its one k-point, the perfect crystal's highest filled level lies 0.08 eV below the valence-band top.", "By this method a hole also traps itself in the perfect crystal, by 0.36 eV, so no more than the rest of its depth binds it to the defect.", "These numbers aren't settled, and are only for information. With the Fermi level at the valence-band top, the formation energy came out at 4.70 eV or less at a charge of 0. A bound isn't a run's energy, but that of the next charge with a weakly bound carrier added.", "O₂ is taken as no richer than at 1000 K and 1 bar, and all else is at 0 K. With the Fermi level less than 2.42 eV below the conduction-band bottom its energy is below zero, so it would form until it had pushed the Fermi level back.", "HSE06 often makes so wide a gap too narrow, by a few tenths of an eV or, in the widest, by over 2 eV, so levels may lie further from one edge or both than is given, and one just inside the true gap may be missed. The edges' error also passes into the formation energies of charged states, and of those with a shallow or localised carrier.", "The chemical potentials rest on energies at 0 K in r²SCAN, by our DFT code, of the elements, the host and any competing phases, each relaxed within its symmetry and searched for lower magnetic states in small cells. Those phases were picked from lists of known and predicted crystals by earlier calculations and learned potentials' estimates, so one may have been missed. Unmeasured cells that seem to be only the host with a little of the guest weren't counted."], "on HSE06": ["Our DFT code then relaxed the perfect cell and five of the defect's structures in HSE06, on the same lattice. The perfect cell's atoms moved by up to 0.03 Å, which gained 0.03 eV, and the defect's structures were given the same moves beforehand. The valence-band top and the gap of 5.48 eV are HSE06's by our DFT code for the crystal's own cell, whose atoms were relaxed likewise, but on a k-mesh and with its symmetry kept. That widened the gap by 0.16 eV.", "At each structure's end our DFT code searched for a lower electronic state, with the net spin free. The atoms were held in that search, so it can miss a state that is lower only once they have moved. For the states that count it found none more than 0.03 eV lower.", "With r²SCAN, VASP also relaxed the states that are stable or nearly so in a larger supercell, of 200 atoms whose images lie 14.2 Å apart, and corrected them likewise. That changed their energies by −0.14 eV at 0, −0.07 eV at −1 and −0.06 eV at −2. HSE06 wasn't run in that cell, and its energies at those charges are given the same changes. Any other charge takes the change of the nearest one that was repeated without a trapped carrier. Where its own hole is spread and not trapped, that state takes the change of the one without it.", "As the Fermi level rises through the gap, the defect's charge goes from 0 to −1, then −2. (0/−1) lies 0.65 eV above the valence-band top and 4.83 eV below the conduction-band bottom. (−1/−2) lies 0.75 eV above the valence-band top and 4.73 eV below the conduction-band bottom. No positive state was found to be stable in the gap.", "Counting from the valence-band top, the study from r²SCAN's energies, in HSE06's gap of 5.32 eV on r²SCAN's structure, has (0/−1) not settled; (−1/−2) at 1.07 eV. That study's energy at a charge of −1 isn't plain r²SCAN's, whose self-interaction tends to spread a carrier. The trapped hole's energy is taken from its orbital, as calculated in the same structure without that carrier.", "At a charge of −2, it has 6 O at 2.09 Å, where Al had 6 O at 1.91 Å. At a charge of −1, with one unpaired electron and 83% of the atoms' spin on two O, it has 6 O at 2.08 to 2.15 Å, where Al had 6 O at 1.91 Å. At a charge of 0, with two unpaired electrons and 82% of the atoms' spin on four O, it has 6 O at 2.07 to 2.15 Å, where Al had 6 O at 1.91 Å.", "The defect's own relaxation in HSE06 gained 0.27 eV at 0, 0.26 eV at −1 and 0.01 eV at −2. With self-interaction taken out, the study in r²SCAN traps a hole 1.07 eV from the valence-band top, at a charge of −1. Methods can differ by half an eV or more on such a carrier, even on one structure.", "At a charge of −1 the defect can capture an electron from the conduction-band bottom, which frees 4.73 eV. The atoms then move, by 2.9 amu^½ Å in mass-weighted distance, and give 1.36 eV to phonons, so the emission peaks at 3.38 eV. Of that relaxation, 0.34 eV is the correction for the cell's size, mostly for the ions' polarisation beyond it. The motion and its forces are only those within the cell. By the forces that set off that motion, the phonons' mean energy is 61 meV, and so the Huang–Rhys factor is 22. That makes the band 0.68 eV wide at half its height in the cold, and 0.74 eV at 300 K. The two states' parabolas cross 2.1 eV up, which is the classical barrier to capture without light. Any error in HSE06's gap passes into these energies. Stiff modes rule the phonons' mean energy, so the Huang–Rhys factor is a lower bound. This hybrid's light, as it's calculated here, wasn't checked against measurement.", "Much of the conduction-band bottom lies on La, whose 4f levels r²SCAN misplaces, so the defect's levels are less sure than usual. No run was made at a positive charge, since the search stops where PBEsol shows no level of the defect's own for more holes, so such a state isn't ruled out.", "The charge −1 is stable by only 0.05 eV, which is within this method's error, so it may not be stable at all. HSE06 often makes so wide a gap too narrow, by a few tenths of an eV or, in the widest, by over 2 eV, so levels may lie further from one edge or both than is given, and one just inside the true gap may be missed.", "The search can miss holes that are trapped on separate anions, and the hybrid was given a further start for them only where its notes say so, on one choice of atoms. So a state with several holes may lie lower than any here, by some tenths of an eV or more, which would move or add levels on the valence band's side."], "on DD-RSH-CAM": ["Our DFT code then relaxed the perfect cell and five of the defect's structures in DD-RSH-CAM, on the same lattice. The perfect cell's atoms moved by up to 0.02 Å, which gained 0.02 eV, and the defect's structures were given the same moves beforehand. The valence-band top and the gap of 6.42 eV are DD-RSH-CAM's by our DFT code for the crystal's own cell, whose atoms were relaxed likewise, but on a k-mesh and with its symmetry kept. That widened the gap by 0.10 eV. DD-RSH-CAM's share of exact exchange falls from 100% at short range to 23% at long range, which is the inverse of the crystal's electronic permittivity, and is half way between at 0.3 Å.", "At each structure's end our DFT code searched for a lower electronic state, with the net spin free. The atoms were held in that search, so it can miss a state that is lower only once they have moved. For the states that count it found none more than 0.03 eV lower.", "With r²SCAN, VASP also relaxed the states that are stable or nearly so in a larger supercell, of 200 atoms whose images lie 14.2 Å apart, and corrected them likewise. That changed their energies by −0.14 eV at 0, −0.07 eV at −1 and −0.06 eV at −2. DD-RSH-CAM wasn't run in that cell, and its energies at those charges are given the same changes. Any other charge takes the change of the nearest one that was repeated without a trapped carrier. Where its own hole is spread and not trapped, that state takes the change of the one without it.", "As the Fermi level rises through the gap, the defect's charge goes from 0 to −1, then −2. (0/−1) lies 1.42 eV above the valence-band top and 5.00 eV below the conduction-band bottom. (−1/−2) lies 1.52 eV above the valence-band top and 4.90 eV below the conduction-band bottom. No positive state was found to be stable in the gap.", "Counting from the valence-band top, the study from r²SCAN's energies, in HSE06's gap of 5.3 eV, has (0/−1) not settled; (−1/−2) at 1.07 eV. That puts (−1/−2) 4.25 eV below HSE06's conduction-band bottom. That study's energy at a charge of −1 isn't plain r²SCAN's, whose self-interaction tends to spread a carrier. The trapped hole's energy is taken from its orbital, as calculated in the same structure without that carrier.", "At a charge of −2, it has 6 O at 2.09 Å, where Al had 6 O at 1.90 Å. At a charge of −1, with one unpaired electron and 89% of the atoms' spin on two O, it has 6 O at 2.08 to 2.16 Å, where Al had 6 O at 1.90 Å. At a charge of 0, with two unpaired electrons and 88% of the atoms' spin on four O, it has 6 O at 2.07 to 2.16 Å, where Al had 6 O at 1.90 Å.", "The defect's own relaxation in DD-RSH-CAM gained 0.63 eV at 0, 0.58 eV at −1 and 0.02 eV at −2. With self-interaction taken out, the study in r²SCAN traps a hole 1.07 eV from the valence-band top, at a charge of −1. Methods can differ by half an eV or more on such a carrier, even on one structure.", "At a charge of −1 the defect can capture an electron from the conduction-band bottom, which frees 4.90 eV. The atoms then move, by 3.1 amu^½ Å in mass-weighted distance, and give 1.56 eV to phonons, so the emission peaks at 3.34 eV. Of that relaxation, 0.35 eV is the correction for the cell's size, mostly for the ions' polarisation beyond it. The motion and its forces are only those within the cell. By the forces that set off that motion, the phonons' mean energy is 63 meV, and so the Huang–Rhys factor is 25. That makes the band 0.74 eV wide at half its height in the cold, and 0.81 eV at 300 K. The two states' parabolas cross 1.8 eV up, which is the classical barrier to capture without light. Any error in DD-RSH-CAM's gap passes into these energies. Stiff modes rule the phonons' mean energy, so the Huang–Rhys factor is a lower bound. This hybrid's light, as it's calculated here, wasn't checked against measurement.", "Much of the conduction-band bottom lies on La, whose 4f levels r²SCAN misplaces, so the defect's levels are less sure than usual. No run was made at a positive charge, since the search stops where PBEsol shows no level of the defect's own for more holes, so such a state isn't ruled out.", "The charge −1 is stable by only 0.05 eV, which is within this method's error, so it may not be stable at all. In our tests on oxides of Zn, Cd or main-group metals, DD-RSH-CAM's gap was usually wider than the measured one, in nine of them by 0.7 eV on average. So this gap may be too wide, and levels may lie nearer one edge or both than is given.", "The search can miss holes that are trapped on separate anions, and the hybrid was given a further start for them only where its notes say so, on one choice of atoms. So a state with several holes may lie lower than any here, by some tenths of an eV or more, which would move or add levels on the valence band's side."]}, "run_times": ["HSE06 single point, with a search for lower states, in our DFT code, 2 runs (80 atoms): 141 to 293 s each on 8 vCPUs (AMD EPYC).", "HSE06 relaxation, with a search for lower states, in our DFT code, 6 runs (80 atoms): 531 to 2,417 s each on 8 vCPUs (AMD EPYC, Intel Xeon).", "HSE06 band edges of the host in our DFT code (10 atoms): 9 s on 16 vCPUs (AMD EPYC).", "HSE06 relaxation of the host's own cell in our DFT code (10 atoms): 35 s on 8 vCPUs (Intel Xeon).", "HSE06 band edges of the host in our DFT code (10 atoms): 36 s on 8 vCPUs (Intel Xeon).", "DD-RSH-CAM single point, with a search for lower states, in our DFT code, 2 runs (80 atoms): 151 to 1,126 s each on 8 vCPUs (AMD EPYC, Intel Xeon).", "DD-RSH-CAM relaxation, with a search for lower states, in our DFT code, 6 runs (80 atoms): 560 to 4,519 s each on 8 vCPUs (AMD EPYC, Intel Xeon).", "DD-RSH-CAM band edges of the host in our DFT code (10 atoms): 19 s on 16 vCPUs (AMD EPYC).", "DD-RSH-CAM relaxation of the host's own cell in our DFT code (10 atoms): 54 s on 8 vCPUs (Intel Xeon).", "DD-RSH-CAM band edges of the host in our DFT code (10 atoms): 38 s on 8 vCPUs (AMD EPYC).", "HSE06 single point of a reference in our DFT code, 2 runs (1 atoms): 11 to 18 s each on 8 vCPUs (AMD EPYC).", "r²SCAN single point, with a search for lower states, in our DFT code, 3 runs (80 atoms): 45 to 75 s each on 8 vCPUs (AMD EPYC, Intel Xeon).", "r²SCAN single point of a reference in our DFT code, 2 runs (1 atoms): 3 to 4 s each on 8 vCPUs (AMD EPYC)."]}